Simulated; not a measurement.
{"formula": "YZrNbN3", "space_group": "P2_1/m", "property": "optical response and colour of a metal", "method": {"name": "r²SCAN", "program": "dft", "known_error": "In our tests on 21 metals, its reflectance near 633 nm missed the measured one by 4 percentage points in the median, but by 19 to 28 in copper, TiN and AuAl₂, and in an earlier test by 38 in VN."}, "notes": ["The spectrum is that of independent particles, without local fields or spin–orbit coupling. The free electrons' damping isn't calculated, but taken as 0.1 eV. The transitions between bands are smeared by 0.1 eV, and their lifetimes, which would smooth peaks and dips, are left out.", "A reflectance is a flat surface's at normal incidence, and the colour is that of its mirror reflection in daylight. They and ε are means over polarisations. The film is free-standing and has that mean ε, and the sunlight is AM1.5G. The sphere is far smaller than the wavelength, and a value for a range is a mean over photon energy. The dip is the lowest clear local minimum from 390 to 750 nm, and its place is only rough.", "The lowest plasmon is taken as the first energy at which ε₁ rises through zero with an ε₂ under 2, or under 5 if that zero is sharp. The strongest peak of energy loss can lie far higher. Over 8 eV ε₁ often grazes zero, so the plasmon can be many eV wide, and another zero could have counted. Its energy hasn't been tested against measurement."], "structure": {"cell": {"a": 5.629, "b": 3.243, "c": 8.382, "beta": 103.01}, "sites": [["Y", "2e", 0.1473, 0.25, 0.1891], ["Zr", "2e", 0.7318, 0.25, 0.4491], ["Nb", "2e", 0.3772, 0.25, 0.8683], ["N", "2e", 0.0573, 0.25, 0.6612], ["N", "2e", 0.5412, 0.25, 0.6555], ["N", "2e", 0.7601, 0.25, 0.0066]], "relaxed_in": "r²SCAN", "starting_structure": "a calculated one from the Alexandria database"}, "values": {"unscreened_plasma_energy_of_free_electrons_eV": 2.52, "least_unscreened_plasma_energy_over_polarisations_eV": 1.7, "polarisation_of_plasmon_and_onset": "in the direction in which the crystal conducts best", "lowest_plasmon_eV": 13.94, "interband_onset_eV": null, "reflectance_percent": {"450 nm": 32, "550 nm": 32, "633 nm": 34, "650 nm": 35}, "permittivity_at_633_nm": {"ε1": 4.8, "ε2": 8.3}, "dip_in_reflectance": {"wavelength_nm": 490, "reflectance_percent": 31}, "interband_ε2": {"0.5 eV": 39, "0.75 eV": 19, "1 eV": 13, "1.25 eV": 11, "1.5 eV": 10, "2 eV": 7.8, "3 eV": 8.5, "5 eV": 7.6}, "colour_CIELAB": {"L*": 64, "a*": 1, "b*": 1, "C*": 1}, "sunlight_absorbed_by_an_opaque_piece_percent": 61, "daylight_through_a_10_nm_film_percent": 47, "width_of_hyperbolic_range_eV": 0.0, "absorption_of_a_small_sphere_in_water_um2_per_um3": {"400 to 700 nm": 12, "700 to 1350 nm": 8.2}, "mean_interband_ε2_from_800_to_2500_nm": 17}, "ground_state": {"method": "r²SCAN", "program": "dft", "energy_above_hull_meV_per_atom": 42, "magnetic_order": "none"}, "notes_on_the_results": {"notes": ["The free electrons' plasma energy is 2.52 eV (3.2 along b, 2.5 at 35° from a and 1.7 at 48° from c). The plasmon is given for light polarised in the direction in which the crystal conducts best. That polarisation's ε₁ first rises through zero at 0.95 eV, but with an ε₂ of 13 that is too damped to count as a plasmon. The lowest zero that is sharp, or has little loss, is the plasmon at 13.94 eV.", "Up to 8 eV, the mean ε₂ of the transitions between bands has a local peak of 9.7 at 3.8 eV. For light polarised in the direction in which the crystal conducts best, the ε₂ of the transitions between bands is already over 1 at 0.3 eV, the lowest energy that is looked at, so no onset is given. A clear window, in which it stays under 1 just above the plasmon, is looked for only where the plasmon lies under 5 eV.", "At 633 nm, depending on the polarisation, the reflectance runs from 31 to 38%, a contrast of 6 points by the unrounded values.", "The absorption of a small sphere of it in water has no strong, clear peak between 0.5 and 5 eV, but rises to 38 μm² per μm³ by 5 eV. The sphere's plasmon needs ε₁ near −3.5 and a small ε₂.", "From 0.3 eV, the lowest energy that is looked at, to 1.09 eV, ε₁ is negative for one polarisation and positive for another. But to count as hyperbolic it has to be larger in size than ε₂ in both, and no such range is 0.05 eV wide. Within that stretch it comes nearest at 0.32 eV, where ε is −58 + 58i along b and 26 + 64i at 50° from a."]}, "run_times": {"this_property": ["r²SCAN single point with independent-particle optics (12 atoms, 396 k-points, 198-point k-mesh for the optics, 130 bands, k·p interpolation between the k-points): 36 s on 16 vCPUs (AMD EPYC)."]}}